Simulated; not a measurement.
{"step": "Rh(CH2CHCH)(CO)2* → Rh(CO)2* + CH2CHCH*", "face": "Rh(111)", "about": "Part of a network of reactions for the thermal atomic layer deposition of Rh on itself. The slab was cut from the crystal at rev-vdW-DF2's lattice (a = 3.811 Å), and is 6.6 Å thick, with its lowest 50% of atoms held. In rev-vdW-DF2's tests of this slab with Cl, CO and an adatom, a finer k-mesh than the energies' moved an energy of adsorption by up to 0.01 eV (0.6%), a wider cell (where the site was the same) by 0.04 eV (2.1%), and more held layers by 0.06 eV (3.0%), where the percentages are of those energies' mean size. The clean slab has no moment in rev-vdW-DF2, but r²SCAN+rVV10 has a magnetic state that is 3 meV an atom lower, which isn't used.", "method": "Plane-wave PAW DFT in our DFT code. rev-vdW-DF2 made the structures and vibrations, from starts that learned potentials proposed, and r²SCAN+rVV10, optB88-vdW and RPBE are single points on those structures. optB88-vdW is close kin to rev-vdW-DF2, so their agreement shows little, and RPBE has no dispersion, so it binds large fragments too weakly. A star marks what is adsorbed. Each fragment is alone in its cell on a clean face, where a film that grows is crowded and rough. Energies are electronic, with no zero-point energy unless they say so. The slab is Rh64, with its lowest 32 atoms held, in a cell of 1.01 nm² by 22.5 Å, with a dipole correction. Its k-mesh is 2×2 shifted for structures and 3×3 shifted for energies, which are extrapolated from a Gaussian smearing of 0.2 eV. Each energy had a search for lower electronic states. rev-vdW-DF2's also tested for a magnet, and the other methods have spin only where it found one. Wavenumbers are with the slab held still, so by the reduced mass the stretch of a bond to one of its atoms is too low, by up to about half where that atom is much the lighter. Reactants and products are each at their lowest found, and apart, from runs that aren't among those timed here. Atoms count as bonded within 1.22 times the sum of their covalent radii plus 0.1 Å, and hollows of different stacking aren't told apart.", "search": "The learned potential PET-MAD began 64 scans, and refined the lowest. Another learned potential climbed from 32 copies of the lowest tops. DFT tried 2 of the lowest paths, and a lower one may exist. Moves between sites and conformers are taken to be faster than the step. One calculator jumped between all these structures, which is the likely cause of any warning on its trajectory's energy.", "known_errors": ["Against 15 barriers of small molecules on Ru, Rh, Ir and NiAl, derived from measurements (three are those of functionals that match molecular beams, one of them RPBE), the mean absolute error was 0.41 eV (46% of the mean size) in rev-vdW-DF2, 0.50 (55%) in r²SCAN+rVV10, 0.35 (39%) in optB88-vdW and 0.16 (18%) in RPBE. On average rev-vdW-DF2 put the 7 from the gas 0.56 eV (77%) too low, the 5 splittings on the surface 0.29 eV (31%) too low and the 3 recombinations 0.28 eV (22%) too high. In rev-vdW-DF2, 29 differences between them of over 0.2 eV (0.87 on average) were 58% off, and 86% had the right sign. So rev-vdW-DF2 missed our pass mark (0.2 eV and 25%, with differences under 50% off and 85% right in sign). RPBE met it. Trends between faces are barely tested. No measured case had a halogen, a precursor or a large ligand, or was on Mo or a silicide.", "In all 26 whole reactions that were checked against tabulated enthalpies (of metal halides, carbonyls and RuO₄), all four methods put the way from the gaseous precursor to the film too far uphill, by a mean 1.6 to 1.9 eV a molecule (47% to 57% of the mean size). Their spread doesn't show this error, and how it's shared among the steps is unknown.", "A random 162 steps were searched again on PET-MAD alone, about three times as hard and from another seed. In rev-vdW-DF2 its top was over 0.1 eV lower (about 14% of a typical barrier) in 24, and that much higher in 11. Only 10 of the lower ones were converged saddles that lead to the products, and those were at most 0.5 eV lower.", "As a test of the program alone, VASP made r²SCAN+rVV10 single points on the same structures for 1099 steps of smaller fragments without spin. Its barriers differed from our DFT code's by a mean 0.004 eV (0.6% of their mean size), and by at most 0.03."], "outcome": "The top is a saddle that was converged on DFT's forces, with a negative curvature along its mode. DFT relaxations from its two sides gave the structures before and after it. Those could stop at 0.05 eV/Å, so either may be a shelf and no true minimum. It's the highest point of a path of several stages, not all of which DFT followed. The Rh–C distance is already 2.82 Å in the minimum before this saddle, which is past what counts as a bond. DFT also followed that first stretch, and its top lies 0.15 eV lower in rev-vdW-DF2.", "top_above_the_reactants_eV": {"r²SCAN+rVV10": 0.66, "optB88-vdW": 0.65, "RPBE": 0.61}, "reaction_energy_eV": {"rev-vdW-DF2": 0.06, "r²SCAN+rVV10": 0.01, "optB88-vdW": 0.12, "RPBE": 0.15, "range": "0.14 eV, of values near zero (0.11 eV without RPBE)", "signs": "too near zero to tell"}, "rates": {"about": "By transition-state theory, at kT/h over the highest in free energy of the top and the two sides, with no tunnelling, diffusion or count of equivalent paths. Where two fragments meet, a constant is per site, and is to be multiplied by both coverages. The adsorbate's atoms vibrate harmonically on a rigid slab, with imaginary modes and those under 50 cm⁻¹ raised to that, which understates the entropy of what is loosely bound.", "°C": [200, 300, 400], "forward": {"rev-vdW-DF2_zero_point_change_to_the_top_eV": -0.07, "rev-vdW-DF2_prefactor_over_the_top_at_300_°C_per_s": "1.6e+13", "log10_rate_constant_per_s": {"rev-vdW-DF2": [7.0, 8.1, 8.9], "r²SCAN+rVV10": [6.9, 8.0, 8.8], "optB88-vdW": [6.9, 8.1, 8.9], "RPBE": [7.3, 8.4, 9.2], "range": [0.4, 0.4, 0.4], "range_without_RPBE": [0.1, 0.1, 0.1]}}, "backward": {"rev-vdW-DF2_zero_point_change_to_the_top_eV": -0.03, "rev-vdW-DF2_prefactor_over_the_top_at_300_°C_per_s": "3.0e+13", "log10_rate_constant_per_s": {"rev-vdW-DF2": [7.6, 8.7, 9.4], "r²SCAN+rVV10": [6.9, 8.1, 8.9], "optB88-vdW": [8.1, 9.1, 9.8], "RPBE": [8.9, 9.7, 10.3], "range": [2.0, 1.6, 1.4], "range_without_RPBE": [1.2, 1.0, 0.9]}}}, "in_rev-vdW-DF2": {"apart": {"Rh(CH2CHCH)(CO)2*": "Rh to 3 Rh; C to 1 Rh (×3); C to 3 Rh", "Rh(CO)2*": "Rh to 3 Rh; C to 1 Rh; C to 3 Rh", "CH2CHCH*": "C to 2 Rh; C to 1 Rh (×2)"}, "along_the_path": {"before": {"eV_against_the_top_on_the_structures_mesh": -0.17, "parting_Rh1–C2_Å": 2.82, "bonded": "Rh to 3 Rh; C to 2 Rh; C to 1 Rh (×3)"}, "top": {"eV_against_the_top_on_the_structures_mesh": 0.0, "parting_Rh1–C2_Å": 3.49, "bonded": "Rh to 3 Rh; C to 3 Rh; C to 1 Rh (×2); C to 2 Rh"}, "after": {"eV_against_the_top_on_the_structures_mesh": -0.06, "parting_Rh1–C2_Å": 4.01, "bonded": "Rh to 3 Rh; C to 3 Rh (×2); C to 1 Rh (×2); O to 1 Rh"}}, "at_the_top": {"bonds_to_the_slab_Å": {"Rh1–Rh(s)": [2.51, 2.67, 2.92], "C2–Rh(s)": [2.0, 2.16, 2.45], "C4–Rh(s)": [2.18], "C6–Rh(s)": [2.11], "C11–Rh(s)": [2.02, 2.39]}, "own_bonds_Å": {"C2–C4": 1.43, "C4–C6": 1.47, "Rh1–C9": 1.87, "C9–O10": 1.16, "Rh1–C11": 1.95, "C11–O12": 1.22}, "bader_charge_e": -0.57, "bader_charges_e": {"Rh1": 0.28, "C2": -0.28, "C4": -0.06, "C6": -0.11, "C9": 0.94, "O10": -1.1, "C11": 0.66, "O12": -1.07}, "work_function_eV": {"clean": 5.43, "with_it": 5.23}, "d_band_centre_of_the_bonded_atoms_when_clean_eV": -1.77, "largest_move_of_a_slab_atom_Å": 0.15, "wavenumbers_cm-1": "79i 33 38 73 94 133 143 148 176 204 267 355 372 381 419 425 468 470 494 530 618 718 817 923 962 1012 1119 1165 1329 1377 1565 1976 2805 2894 2983 3017", "structure_Å": "Rh1 0.00 0.00 2.17; C2 -3.16 -1.38 1.61; H3 -3.14 -2.36 2.14; C4 -4.02 -0.36 2.15; H5 -4.83 -0.66 2.83; C6 -3.62 1.05 2.13; H7 -4.35 1.73 2.60; H8 -2.59 1.24 2.50; C9 1.20 -0.57 3.47; O10 2.05 -0.86 4.20; C11 0.45 1.84 1.72; O12 0.75 2.87 2.29; Rh(s) -1.89 -0.91 0.14; Rh(s) 0.81 -0.95 -0.02; Rh(s) -0.62 1.48 0.03; Rh(s) -4.63 -0.86 0.12; Rh(s) -3.26 -3.23 0.02; Rh(s) -3.31 1.49 0.09; Rh(s) 2.12 1.43 0.06"}}, "doubts": ["Some of these results are doubtful; see the notes after them."], "notes_on_the_results": {"doubts": ["Rh(CH2CHCH)(CO)2* has a ligand that touches its Rh only by another atom than the usual C, which is 2.67 Å away.", "Rh(CO)2* has a ligand that touches its Rh only by another atom than the usual C, which is 2.59 Å away."]}, "run_times": ["a search for a fragment's poses with the learned potential PET-MAD (76 atoms): 836 s on 16 vCPUs (AMD EPYC).", "a search for a step's saddles with the learned potential PET-MAD, 2 runs (76 atoms): 2,132 to 2,920 s each on 16 vCPUs (AMD EPYC).", "rev-vdW-DF2 search for a saddle and its ends in our DFT code, with the learned potential PET-MAD choosing the steps, 4 runs (76 atoms): 307 to 3,293 s each on 16 vCPUs (AMD EPYC, Intel Xeon).", "rev-vdW-DF2 relaxation of a slab in our DFT code (64 atoms): 27 s on 16 vCPUs (AMD EPYC).", "rev-vdW-DF2 single point on a slab in our DFT code, with a search for lower electronic states, 3 runs (64 to 76 atoms): 21 to 397 s each on 16 vCPUs (AMD EPYC).", "r²SCAN+rVV10 single point on a slab in our DFT code, with a search for lower electronic states, 2 runs (64 to 76 atoms): 103 to 235 s each on 16 vCPUs (AMD EPYC).", "optB88-vdW single point on a slab in our DFT code, with a search for lower electronic states, 2 runs (64 to 76 atoms): 43 to 82 s each on 16 vCPUs (AMD EPYC).", "RPBE single point on a slab in our DFT code, with a search for lower electronic states, 2 runs (64 to 76 atoms): 26 to 45 s each on 16 vCPUs (AMD EPYC).", "searches for saddles and their ends with a learned potential, and not DFT (76 atoms): 11 s on one shared H100.", "rev-vdW-DF2 force constants of an adsorbate by finite differences in our DFT code, 2 runs (76 atoms): 637 to 690 s each on 16 vCPUs (AMD EPYC, Intel Xeon)."]}